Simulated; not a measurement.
{"formula": "Hf2ZnB2", "space_group": "Cmmm", "property": "relaxed structure and formation energy", "method": {"name": "r²SCAN", "program": "dft", "known_error": "On alloys and other crystals with few anions or none in our tests, it missed measured formation enthalpies by 0.05 eV per atom and volumes by 1.5% on average. Its competing phases and elements may have used one too. Put on one zero, their energies agreed within 0.13 meV per atom in nine of ten, but about one magnetic run in fifty ended in another state."}, "notes": ["A learned potential took the relaxation's first steps, and DFT finished it. No distortion of lower symmetry was looked for, except any that an order of spins or orbitals brings, so the crystal may be unstable against one.", "The values with spin–orbit coupling rest on a further run, with no atom moved. All the others leave it out.", "The hull is built from a list of measured and predicted phases of these elements, in the same method. Most of those were relaxed by a learned potential and then loosely by DFT, which in a few left the potential's cell as it was.", "In our tests the cohesive energies of 22 transition metals missed by 0.4 eV per atom on average, and a compound carries its elements' errors in proportion.", "The states at the Fermi level are averaged over about 0.1 eV.", "The formation energy is relative to hcp Hf, hcp Zn and α-rhombohedral B.", "Our list of phases has no other structure of this formula, so none was compared."], "structure": {"cell": {"a": 3.144, "b": 12.065, "c": 3.426}, "sites": [["Hf", "4i", 0, 0.1387, 0], ["Zn", "2c", 0.5, 0, 0.5], ["B", "4j", 0, 0.2845, 0.5]], "relaxed_in": "r²SCAN", "before_relaxation": {"source": "a calculated one from the Open Quantum Materials Database", "space_group": "Cmmm", "cell": {"a": 3.151, "b": 12.148, "c": 3.438}, "sites": [["Hf", "4i", 0, 0.1392, 0], ["Zn", "2c", 0.5, 0, 0.5], ["B", "4j", 0, 0.2841, 0.5]]}}, "values": {"formation_energy_eV_per_atom": -0.748, "energy_above_hull_meV_per_atom": 0, "cohesive_energy_eV_per_atom": 6.06, "band_gap_eV": 0.0, "states_at_fermi_level_per_eV_per_atom": 0.19, "unenhanced_sommerfeld_coefficient_mJ_per_K2_per_mol_of_atoms": 0.44, "density_g_per_cm3": 11.35, "volume_Å3_per_atom": 13.0, "magnetic_order": "none", "formation_energy_with_spin_orbit_eV_per_atom": -0.748, "band_gap_with_spin_orbit_eV": 0.0, "states_at_fermi_level_with_spin_orbit_per_eV_per_atom": 0.19, "dimensions_of_bonding": 3, "is_polar": false, "nearest_neighbours_Å": {"B–B": 1.78, "Hf–B": 2.46, "Zn–B": 2.6}, "neighbours": {"Hf": "6 B (2 at 2.46 and 4 at 2.50 Å), 4 Zn at 2.86 Å and 7 Hf at 3.11 to 3.43 Å", "Zn": "2 B at 2.60 Å (180° apart), 8 Hf at 2.86 Å and 2 Zn at 3.14 Å", "B": "2 B at 1.78 Å (124° apart), 6 Hf (2 at 2.46 and 4 at 2.50 Å) and 1 Zn at 2.60 Å"}, "lowest_mixture_of_other_formulas": [{"formula": "HfB2", "space_group": "P6/mmm", "share_of_atoms": 0.6, "formation_energy_eV_per_atom": -1.07, "structure_is_from": "the Materials Project"}, {"formula": "Hf6Zn7", "space_group": "R-3m", "share_of_atoms": 0.325, "formation_energy_eV_per_atom": -0.256, "structure_is_from": "OQMD"}, {"formula": "Hf2Zn", "space_group": "I4/mmm", "share_of_atoms": 0.075, "formation_energy_eV_per_atom": -0.202, "structure_is_from": "the Materials Project"}], "energy_above_that_mixture_meV_per_atom": -8}, "notes_on_the_results": {"notes": ["The relaxed crystal is itself among the listed phases, one from OQMD.", "No lower state came from starting with parallel spins.", "Its electrons could fill whole bands, but these overlap the next by at least 1.62 eV."]}, "run_times": {"relaxation_and_ground_state": ["The learned potential PET-MAD, first guess at the structure, which DFT may not use (5 atoms): 13 s on 4 vCPUs (AMD EPYC).", "r²SCAN single point, 5 runs (5 atoms): from 4 s (450 k-points, light settings) to 11 s (450 k-points, spin-polarised, light settings) on 4 vCPUs, summing to 35 s.", "r²SCAN relaxation, 2 runs (5 atoms): 9 s (540 k-points, 6 steps) and 20 s (1,280 k-points, 5 steps) on 4 vCPUs (Intel Xeon 6975P-C).", "r²SCAN single point with band energies (5 atoms, 720 k-points, bands at 550 k-points): 9 s on 4 vCPUs (AMD EPYC).", "r²SCAN single point with density of states (5 atoms, 324 k-points, 2,592-point k-mesh for the density of states): 7 s on 4 vCPUs (Intel Xeon 6975P-C).", "r²SCAN+SOC single point with density of states (5 atoms, 324 k-points, 2,592-point k-mesh for the density of states): 26 s on 4 vCPUs (AMD EPYC).", "Together these used 7.9 vCPU-minutes."]}}